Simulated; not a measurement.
{"material": "amorphous Ta₅₇La₄₃ oxide", "family": "optical oxide films and glasses", "design": {"base": "Ta", "second": "La", "second_percent": 43, "third": null, "third_percent": 0, "fourth": null, "fourth_percent": 0}, "nominal_atomic_percent": {"La": 14.01, "O": 67.43, "Ta": 18.57}, "method": "The learned potential PET-MAD-S 1.6 cooled 6 melts of about 98 atoms (starting temperature 4300 to 4500 K) at 95 to 99 K/ps, with its pressure corrected to DFT's, to 45% of their starting temperature, and then to 300 K in a few ps. r²SCAN+rVV10 then relaxed each glass's atoms and volume at 0 K. Springs kept the hot anions from pairing. So fast a quench leaves more disorder than a real glass has, and the composition may really crystallise or unmix. VASP then calculated the cells in r²SCAN+rVV10 at one k-point, without spin. A cell counts as relaxed if no force is over 0.15 eV/Å. A learned potential proposes how the ions follow a strain or a field, and directions in which it slides are pinned. That can leave one cell's modulus a fifth too high. The moduli are Voigt's averages, an upper bound. Neighbours are counted within 1.32 times the cation's usual distance to its three nearest anions, and their means are over the cations. The mean bond length averages each kind of bond's median. The formation energy is from the elements' crystals and molecules, whose runs had their own cutoff and k-meshes, with no correction. The electrons' responses are plain r²SCAN's. The spectrum is of independent electrons on a finer mesh, with the empty bands raised by HSE06's shift. Tauc's line is fitted where α is 30,000 to 200,000 per cm, and no gap is given where it ends well below the cells' lowest transitions. The index is at 633 nm, from ε∞ in a finite field, with that spectrum's dispersion.", "check_against_measurements": {"summary": "Against measurements on dense films and bulk glasses of oxides and oxynitrides, this method's mean error, and its root-mean-square error in a change, were: density 1% low and 5% (45 cases); Young's modulus 18% low and 21% (29 cases); index 1% high and 3% (34 cases); dielectric constant κ 3% low and 37% (76 cases); Tauc gap 13% low and 23% (31 cases, and 1 with no value). Over amorphous materials of all sorts, they were 1% high and 2% for 50 bond lengths, and 1% high and 13% for 53 coordination numbers. No formation energy or thermal conductivity was compared.", "properties": {"density": {"bar": "met", "least_change_taken_as_resolved": "12%"}, "Young's modulus": {"bar": "missed, with an error in a change of 21% (23% among films), against a bar of 11% and 64% for predicting no change", "least_change_taken_as_resolved": "26%"}, "refractive index": {"bar": "missed, with an error in a change of 4.1% among films, against a bar of 3.5% and 19% for predicting no change", "least_change_taken_as_resolved": "7%"}, "dielectric constant κ": {"bar": "missed, with an error in a change of 37% (45% among films), against a bar of 15% and 90% for predicting no change", "least_change_taken_as_resolved": "57%"}, "Tauc gap": {"bar": "missed, with an error in a change of 23%, against a bar of 9% and 39% for predicting no change", "least_change_taken_as_resolved": "26%"}, "mean bond length": {"bar": "missed, with an error in a change of 2.7% among films, against a bar of 2% and 22% for predicting no change", "least_change_taken_as_resolved": "4%"}, "mean coordination number": {"bar": "missed, with an error in a change of 13% (15% among films), against a bar of 10% and 69% for predicting no change", "least_change_taken_as_resolved": "17%"}}}, "known_limit": "In the comparison with measurements, five of nine films with much La or Zr had a calculated κ of 1.6 to 1.8 times the measured one, though two of LaLuO₃ had a third too little. So a rise in κ that comes from adding either may not be real.", "density_g_per_cm3": {"mean": 7.246, "standard_error": 0.041, "cells": 6}, "youngs_modulus_gpa": {"mean": 81.495, "standard_error": 2.014, "cells": 6}, "refractive_index": {"mean": 2.053, "standard_error": 0.003, "cells": 4}, "static_dielectric_constant": {"mean": 20.311, "standard_error": 0.687, "cells": 4}, "tauc_gap_ev": {"mean": 5.023, "standard_error": 0.052, "cells": 4}, "mean_coordination": {"mean": 6.526, "standard_error": 0.041, "cells": 6}, "mean_bond_length_angstrom": {"mean": 2.242, "standard_error": 0.005, "cells": 6}, "formation_energy_ev_per_atom": {"mean": -3.392, "standard_error": 0.008, "cells": 6}, "reuss_lower_bound_on_youngs_modulus_gpa": 68.812, "neighbours": {"La": {"O": {"number": 7.663, "median_distance_angstrom": 2.509}}, "O": {"La": {"number": 1.602, "median_distance_angstrom": 2.509}, "Ta": {"number": 1.554, "median_distance_angstrom": 1.967}}, "Ta": {"O": {"number": 5.661, "median_distance_angstrom": 1.967}}}, "spectrum": {"note": "Near and below the gap it includes the defect states that so fast a quench leaves.", "photon_energy_ev": [4.0, 4.5, 5.0, 5.5, 6.0, 6.5, 7.0, 7.5, 8.0], "epsilon_2": [0.0, 0.0, 0.034, 0.488, 1.91, 3.799, 5.136, 5.169, 4.781]}, "notes_on_the_results": {"remarks": ["HSE06's highest filled and lowest empty levels at Γ, which may be a defect's, lie 4.99, 4.60, 4.80, 4.83 eV apart in the cells. It puts the six levels on each side of the gap 1.06 eV further apart, on average, than r²SCAN does.", "Tauc's line is fitted to the cells' mean r²SCAN spectrum of independent electrons, raised by that much, where α is 30,000 to 200,000 cm⁻¹. α first reaches 10,000 cm⁻¹ at 5.15 eV and 100,000 cm⁻¹ at 5.70 eV.", "The cells' own indices are 2.054, 2.047, 2.062, 2.050, and those cells' mean density is 7.195 g/cm³."]}, "run_times": ["melt and quench on the learned potential PET-MAD-S 1.6 (with VASP's single points, to correct its pressure), 4 runs (98 atoms): 5,837 to 9,389 s each on 4 vCPUs (AMD EPYC).", "r²SCAN+rVV10 relaxation in VASP, 6 runs (98 to 99 atoms): 537 to 20,572 s each on 16 vCPUs (AMD EPYC, Intel Xeon).", "r²SCAN response to a field in VASP, 4 runs (98 to 99 atoms): 2,999 to 4,716 s each on 16 vCPUs (AMD EPYC).", "r²SCAN+rVV10 force constants in VASP, 4 runs (98 to 99 atoms): 919 to 1,172 s each on 16 vCPUs (AMD EPYC, Intel Xeon).", "r²SCAN+rVV10 elastic constants in VASP, 6 runs (98 to 99 atoms): 1,387 to 2,446 s each on 16 vCPUs (AMD EPYC, Intel Xeon).", "HSE06 levels in VASP, 4 runs (98 to 99 atoms): 301 to 436 s each on 16 vCPUs (AMD EPYC).", "r²SCAN optical spectrum in VASP, 4 runs (98 to 99 atoms): 917 to 1,857 s each on 16 vCPUs (AMD EPYC, Intel Xeon).", "melt and quench on the learned potential PET-MAD-S 1.6, 2 runs (98 to 99 atoms): 5,279 to 5,441 s each on 4 vCPUs (Intel Xeon)."]}